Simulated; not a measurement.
{"formula": "Ta3Nb3Sn2", "space_group": "Pmm2", "property": "Mössbauer parameters", "of": {"nucleus": "119Sn"}, "method": {"name": "r²SCAN", "program": "dft", "known_error": "In our tests its isomer shifts missed 27 measured ones by 0.12 mm/s on average, and its splittings were typically a quarter off, and too large for tin(II)."}, "notes": ["The parameters are for atoms at rest. Velocities are for the γ ray of 23.87 keV. The splitting has the sign of eQVzz, for the excited level's tabulated quadrupole moment Q of −132 mb (Stone, IAEA, INDC(NDS)-0833, 2021). A site's number counts its element's sites in the structure's order.", "The isomer shift is against CaSnO₃ or SnO₂, from the density at the nucleus by a straight line that is fitted to the measured shifts of 27 sites. How well it ranks similar crystals hasn't been tested.", "Spin–orbit coupling is left out, which can move the gradients at and beside Ta and Sn. In our tests it moved some heavy elements' by next to nothing, and Bi's in Bi₂Se₃ by over half.", "Where the asymmetry is near 1, the signs and Vzz's axis say little."], "structure": {"cell": {"a": 5.235, "b": 5.358, "c": 5.303}, "sites": [["Ta", "1a", 0, 0, 0], ["Ta", "2h", 0.5, 0.247, 0.2416], ["Nb", "1a", 0, 0, 0.4876], ["Nb", "2f", 0.2537, 0.5, 0.7445], ["Sn", "1b", 0, 0.5, 0.2447], ["Sn", "1c", 0.5, 0, 0.7416]], "relaxed_in": "r²SCAN", "starting_structure": "a calculated one from the Open Quantum Materials Database"}, "values": {"sites": {"Sn1": {"isomer_shift_mm_per_s": 1.32, "quadrupole_splitting_mm_per_s": 0.15, "Vzz_1e21_V_per_m2": -1.6, "asymmetry": 0.85, "Vzz_axis": "along a"}, "Sn2": {"isomer_shift_mm_per_s": 1.32, "quadrupole_splitting_mm_per_s": 0.18, "Vzz_1e21_V_per_m2": -1.92, "asymmetry": 0.79, "Vzz_axis": "along a"}}, "mean_isomer_shift_mm_per_s": 1.32}, "ground_state": {"method": "r²SCAN", "program": "dft", "energy_above_hull_meV_per_atom": 2, "magnetic_order": "none"}, "notes_on_the_results": {"notes": ["By Löwdin's projections, Sn1's valence shell holds 1.20 s and 3.07 p electrons, of which the p orbital along the axis of Vzz holds 1.04 electrons, and the two across it 1.02 each on average; Sn2's valence shell holds 1.20 s and 3.07 p electrons, of which the p orbital along the axis of Vzz holds 1.04 electrons, and the two across it 1.02 each on average. These counts move charge from anions to cations, so they compare only between sites with like neighbours, and to about 0.03 electron. In our tests an imbalance of under 0.2 electron followed the gradient poorly. In a few test crystals an s electron was worth about +3.6 mm/s of shift, and a p electron −0.4."]}, "run_times": {"this_property": ["r²SCAN single point with electric field gradients, 2 runs (8 atoms): 21 s (1,296 k-points) and 35 s (2,662 k-points) on 16 vCPUs.", "r²SCAN single point (8 atoms, 588 k-points): 35 s on 4 vCPUs (AMD EPYC).", "Together these used 17 vCPU-minutes."]}}